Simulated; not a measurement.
{"formula": "Rb2SnVI6", "space_group": "Fm-3m", "property": "refractive index and optical absorption", "method": {"name": "r²SCAN+U+rVV10 by independent particles, moved to HSE06's gap, without excitons, local fields, phonons or spin–orbit coupling", "program": "dft", "known_error": "We have no test on magnets, and in our tests on 54 other crystals with direct gaps over 1.2 eV, it missed the refractive index measured below the gap by 3% on average."}, "notes": ["In a magnet one shift for all transitions is crude, and those within an ion's own shell, which colour many such crystals, are missing. Its magnetic order, with its orbitals, has less symmetry than the given structure, and so adds to any difference between polarisations. Domains, or warmth, would average that part out. If p, d or f levels of I form a band edge, spin–orbit coupling mixes them, which can brighten a weak or forbidden transition, though not one that parity forbids.", "Spin–orbit coupling, which is left out, narrows the band gap by an estimated 0.06 eV, and may move the onsets by as much.", "The onsets share the error of HSE06's gap. In our tests on 44 magnetic insulators of 3d metals, HSE06 missed the measured gap, mostly an edge of absorption, by 0.7 eV on average, and was usually too wide.", "The remaining notes are on the crystal's structure and ground state.", "In our tests on five chlorides and bromides, the gap in r²SCAN with a U was up to 1.5 eV too narrow.", "r²SCAN+U+rVV10 can choose the wrong magnetic order, or give one to a crystal that really has none."], "caution": "Some of these results are doubtful; see the notes after them.", "structure": {"cell": {"a": 11.852}, "sites": [["Rb", "8c", 0.25, 0.25, 0.25], ["Sn", "4a", 0, 0, 0], ["V", "4b", 0.5, 0.5, 0.5], ["I", "24e", 0.2596, 0, 0]], "relaxed_in": "r²SCAN+U+rVV10 (U = 1 eV on V)", "starting_structure": "a calculated one from the Alexandria database"}, "values": {"refractive_index_at_long_wavelengths": 2.16, "electronic_permittivity": 4.67, "refractive_index_at_589_nm": 2.32, "abbe_number": 8.3, "onset_of_direct_absorption_at_1_per_μm_eV": 3.14, "onset_above_band_gap_eV": 0.15, "onset_of_direct_absorption_at_10_per_μm_eV": 3.35, "direct_absorption_at_589_nm_per_μm": 0, "efficiency_of_an_ideal_solar_cell_0.5_μm_thick_by_direct_absorption_percent": 3.2}, "ground_state": {"method": "r²SCAN+U+rVV10", "program": "dft", "energy_above_hull_meV_per_atom": 82, "magnetic_order": "antiferromagnetic"}, "notes_on_the_results": {"notes": ["Every transition is moved up by 0.68 eV, which makes the least direct gap 3.01 eV, as in HSE06. That is also its band gap, to within 0.02 eV.", "The transition across r²SCAN+U+rVV10's least direct gap is forbidden or nearly so: its Kane energy 2|p|²/m is under 0.01 eV. The first transition at that point whose mean Kane energy is 1 eV or more lies 0.35 eV higher.", "The polarisations' onsets lie close together: their spread, from where one reaches 1 per μm to where all do, is 0.01 eV.", "Up to 10 eV, the mean ε₂, smoothed by 0.1 eV, has peaks of 7.9 at 3.6 eV, 6.3 at 5.7 eV and 6.0 at 7.6 eV.", "Sunlight (AM1.5G) offers 1.9 mA/cm² above the band gap of 2.99 eV, of which a film 500 nm thick on a mirror, with no reflection at its front, absorbs 1.3. With only the radiative loss of a perfect absorber with that gap, a film's efficiency would be 3.2%.", "The order of its spins splits polarisations that the given structure makes alike, so the spread of the onsets is unsure, and the birefringence may owe something to that order."]}, "run_times": {"this_property": ["HSE06 single point with band energies (20 atoms, 16 k-points, bands at 4 k-points, spin-polarised): 52 s on 32 vCPUs (AMD EPYC).", "r²SCAN+U+rVV10 single point with independent-particle optics (20 atoms, 64 k-points, 295 bands, k·p interpolation between the k-points, spin-polarised): 1.8 min on 16 vCPUs (Intel Xeon).", "r²SCAN+U+rVV10 single point with independent-particle optics (20 atoms, 64 k-points, 1 k-point for the optics, 54 empty bands, spin-polarised): 77 s on 16 vCPUs (Intel Xeon).", "Together these used 78 vCPU-minutes."]}}